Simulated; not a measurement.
{"formula": "C10H12MnN2O8S2", "space_group": "P2_1/c", "property": "refractive index and optical absorption", "method": {"name": "r²SCAN+rVV10 by independent particles, moved to HSE06's gap, without excitons, local fields, phonons or spin–orbit coupling", "program": "dft", "known_error": "We have no test on magnets, and in our tests on 54 other crystals with direct gaps over 1.2 eV, it missed the refractive index measured below the gap by 3% on average."}, "notes": ["In a magnet one shift for all transitions is crude, and those within an ion's own shell, which colour many such crystals, are missing. Local fields would lower the index and the absorption most for light polarised perpendicular to its chains.", "The onsets share the error of HSE06's gap. In our tests on eight chalcogenides of divalent manganese, HSE06 missed the measured gap by 0.3 eV on average, and was about 1 eV too narrow in the one oxide.", "Coordinates of k are in the reciprocal axes of the conventional cell.", "The remaining notes are on the crystal's structure and ground state.", "Without a U, the gap in r²SCAN+rVV10 of a compound with moments on an open d shell can be several times too narrow.", "r²SCAN+rVV10 can choose the wrong magnetic order, or give one to a crystal that really has none."], "caution": "The crystal's structure or ground state is in some doubt; see the notes after the results.", "structure": {"cell": {"a": 7.616, "b": 12.979, "c": 6.978, "beta": 94.98}, "sites": [["N", "4e", 0.2023, 0.1174, 0.1149], ["H", "4e", 0.0265, 0.2371, 0.0609], ["H", "4e", 0.1158, 0.6627, 0.7231], ["H", "4e", 0.1438, 0.5696, 0.8628], ["H", "4e", 0.2467, 0.1245, 0.6334], ["H", "4e", 0.397, 0.0088, 0.179], ["H", "4e", 0.4403, 0.675, 0.7656], ["Mn", "2a", 0, 0, 0], ["C", "4e", 0.1624, 0.2181, 0.1047], ["C", "4e", 0.2858, 0.2046, 0.6454], ["C", "4e", 0.3685, 0.0906, 0.1703], ["C", "4e", 0.4583, 0.2323, 0.7012], ["C", "4e", 0.5008, 0.6635, 0.2848], ["O", "4e", 0.0698, 0.5944, 0.7501], ["O", "4e", 0.1888, 0.7157, 0.1442], ["O", "4e", 0.2173, 0.5786, 0.3849], ["O", "4e", 0.297, 0.5465, 0.0601], ["S", "4e", 0.2832, 0.6232, 0.2112]], "relaxed_in": "r²SCAN+rVV10", "starting_structure": "a measured one from the Crystallography Open Database"}, "values": {"refractive_index_at_long_wavelengths": 1.69, "electronic_permittivity": 2.87, "refractive_index_at_589_nm": 1.72, "refractive_index_at_589_nm_by_polarisation": {"at 12° from c": 1.56, "along b": 1.78, "at 17° from a": 1.81}, "birefringence_at_long_wavelengths": 0.235, "birefringence_at_589_nm": 0.257, "abbe_number": 36, "onset_of_direct_absorption_at_1_per_μm_eV": 3.93, "onset_above_band_gap_eV": 0.12, "onset_of_direct_absorption_at_10_per_μm_eV": 5.76, "direct_absorption_at_589_nm_per_μm": 0, "efficiency_of_an_ideal_solar_cell_0.5_μm_thick_by_direct_absorption_percent": 0.1}, "ground_state": {"method": "r²SCAN+rVV10", "program": "dft", "energy_above_hull_meV_per_atom": 204, "magnetic_order": "ferromagnetic", "kind_of_order_is_decided_in_this_method": false}, "notes_on_the_results": {"notes": ["Every transition is moved up by 1.68 eV, which makes the least direct gap 3.91 eV, as in HSE06. The band gap in HSE06 is 3.81 eV, and without a phonon or the flip of a spin nothing is absorbed between the two.", "The transition across r²SCAN+rVV10's least direct gap, at a point near k = (0.16, 0, −0.43), is weak: its Kane energy 2|p|²/m is 0.02 eV, as a mean over polarisations. That is summed over the 2 transitions within about 0.03 eV of the lowest. The first transition at that point whose mean Kane energy is 1 eV or more lies 2.28 eV higher.", "Some polarisation reaches 1 per μm at 3.91 eV, and each has done so by 4.31 eV. But they don't all reach it at once until 6.09 eV.", "Up to 11 eV, the mean ε₂, smoothed by 0.1 eV, has 5 peaks, of which the lowest in energy and the most prominent are 0.35 at 4.5 eV, 3.8 at 6.4 eV, 3.6 at 6.9 eV and 2.6 at 7.5 eV.", "The remaining notes are on the crystal's structure and ground state.", "Its volume ends 6% smaller than in the measured structure from which it began. The calculation leaves out thermal and zero-point expansion.", "The magnetic order is undecided, since the lowest states are too close to rank with confidence."]}, "run_times": {"this_property": ["HSE06 single point with band energies (70 atoms, 12 k-points, bands at 7 k-points, spin-polarised): 61 s on 32 vCPUs (AMD EPYC).", "r²SCAN+rVV10 single point with independent-particle optics (70 atoms, 60 k-points, 30-point k-mesh for the optics, 319 bands, k·p interpolation between the k-points, spin-polarised): 2.4 min on 16 vCPUs (AMD EPYC).", "r²SCAN+rVV10 single point with independent-particle optics (70 atoms, 60 k-points, 1 k-point for the optics, 100 empty bands, spin-polarised): 2.5 min on 16 vCPUs (AMD EPYC).", "Together these used 1.8 vCPU-hours."]}}